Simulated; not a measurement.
{"formula": "Ti2SnC", "space_group": "P6_3/mmc", "property": "phonon-limited electrical resistivity", "method": {"name": "Harmonic phonons and their coupling to the electrons by linear response in PBEsol, with spin–orbit coupling, and then the Boltzmann equation, whose result our own script scales to the converged plasma energy", "program": "dft", "known_error": "In our tests on 16 heavy metals it gave 0.6 to 1.3 times the measured resistivities, and typically 0.85 times."}, "notes": ["The mesh of phonons stands for a supercell 13 Å wide. The electrons' smearing of 0.4 eV, with which the phonons were calculated, can hide a weak charge-density wave. For the sums over the Fermi surface, the phonons and their coupling were interpolated onto a much denser mesh.", "The resistivity that is given without an axis is the inverse of the conductivity's mean over directions, the mean free path is a mean too, and the plasma energy a root mean square.", "In our tests on 19 superconductors, which were without spin–orbit coupling, λ in PBEsol missed the value inferred from experiment by a factor of 1.4 on average.", "It's in PBEsol since we don't run r²SCAN's linear response with spin–orbit coupling."], "caution": "Some of these results are doubtful; see the notes after them.", "values": {"resistivity_300K_microohm_cm": 14, "resistivity_by_axis_300K_microohm_cm": {"a": 11, "c": 27}, "resistivity_rise_300K_percent_per_K": 0.42, "resistivity_77K_microohm_cm": 1.3, "resistivity_of_8nm_wire_along_best_of_three_axes_300K_microohm_cm": 21, "current_weighted_mean_free_path_300K_nm": 11, "drude_lifetime_300K_fs": 18, "electronic_thermal_conductivity_by_wiedemann_franz_300K_W_per_m_K": 54, "plasma_energy_eV": 4.5, "plasma_energy_by_axis_eV": {"a": 5.0, "c": 3.2}, "root_mean_square_fermi_speed_1e6_m_per_s": 0.51, "states_of_both_spins_at_fermi_level_per_eV_per_atom": 0.43, "electron_phonon_coupling_lambda": 0.24, "transport_electron_phonon_coupling": 0.27, "phonon_energy_below_which_half_of_the_transport_coupling_lies_meV": 30, "phonon_energy_below_which_half_of_the_resistivity_at_77K_lies_meV": 17}, "structure": {"cell": {"a": 3.163, "c": 13.737}, "sites": [["Ti", "4f", "1/3", "2/3", 0.5809], ["Sn", "2c", "1/3", "2/3", 0.25], ["C", "2a", 0, 0, 0]], "relaxed_in": "r²SCAN", "starting_structure": "a calculated one from the Materials Project"}, "ground_state": {"method": "r²SCAN", "program": "dft", "energy_above_hull_meV_per_atom": 0, "magnetic_order": "none"}, "notes_on_the_results": {"notes": ["The values aren't for the structure given, but for the one to which it relaxes again in PBEsol without spin–orbit coupling, where its volume is 2.3% smaller.", "In μΩ cm, the resistivity is 1207 times the transport coupling, λ_tr, over the square of the plasma energy in eV, times 0.86 for how fully 300 K excites the phonons, and times 0.96 for the rest: the current favours the states that scatter least, and the bands change within kT of the Fermi level. The rise with temperature and the value at 77 K are by Ziman's formula, which at 77 K lay 10 to 80% above the full Boltzmann equation in our tests.", "The wire is a square one along a, the best of three directions at right angles, whose walls scatter every electron diffusely. Wires in other directions may differ: in our two tests on cubic metals, they gave up to 7% more in NiAl, and about twice as much in ReO₃.", "The mean free path isn't scaled to the converged plasma energy, and its convergence with the mesh for the Fermi surface wasn't checked. With an eighth of the points on the mesh for the Fermi surface, the resistivity comes out 2% lower, and changes by up to 2% along single directions, and the wire's differs by 1%. The full mesh's density of states is within 3% of the converged one. The phonons' own mesh wasn't refined. At q = (0, 0, 0.5) and q = (0.5, 0, 0.5) in the reciprocal axes of the cell that is given, where a distortion would double the primitive cell, the phonons are merely interpolated, so an instability there could be missed."]}, "run_times": {"this_property": ["PBEsol single point, 2 runs (8 atoms): 3 s (98 k-points) and 9 s (1,024 k-points) on 4 vCPUs (Intel Xeon 6975P-C).", "PBEsol relaxation (8 atoms, 432 k-points, 6 steps): 7 s on 4 vCPUs (AMD EPYC 9R45).", "PBEsol+SOC DFPT electron–phonon coupling with its ground state, Boltzmann resistivity and Eliashberg equations (8 atoms, 432 k-points, 16-point q-mesh, 8,192-point fine k- and q-mesh): 47 min on 60 vCPUs (Intel Xeon).", "Together these used 47 vCPU-hours."]}}